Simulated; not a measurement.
{"formula": "SrMnS2", "space_group": "P2_1/c", "property": "Bader charges", "method": {"name": "r²SCAN, with Bader's analysis of the density", "program": "our DFT code", "known_error": "In our tests on over 100 crystals, our DFT code's and VASP's mean charges of an element differed by 0.01 e in the median, and by about 0.3 e at most, in perchlorates, where our DFT code's match a calculation with all the electrons."}, "notes": ["A Bader charge is not an oxidation state: in a salt it's usually smaller, and in an alloy it also counts how the atoms share the space.", "Our own script averages the atoms' charges, and gives any maximum of the density on a bond between two like atoms of a non-metal or metalloid to those atoms.", "The remaining notes are on the crystal's structure and ground state.", "A non-collinear magnetic order, of which none was calculated, may be lower.", "r²SCAN can choose the wrong magnetic order, or give one to a crystal that really has none."], "caution": "The crystal's structure or ground state is in some doubt; see the notes after the results.", "values": {"mean_charges_e": {"Sr": 1.56, "Mn": 1.16, "S": -1.36}, "mean_basin_volumes_Å3": {"Sr": 19.0, "Mn": 13.2, "S": 30.5}}, "structure": {"cell": {"a": 7.011, "b": 7, "c": 7.938, "beta": 106.7}, "sites": [["Sr", "4e", 0.2337, 0.2258, 0.0584], ["Mn", "4e", 0.2382, 0.748, 0.3108], ["S", "4e", 0.0031, 0.0007, 0.2627], ["S", "4e", 0.4294, 0.7214, 0.6096]], "relaxed_in": "r²SCAN", "starting_structure": "a calculated one from the Alexandria database"}, "ground_state": {"method": "r²SCAN", "program": "our DFT code", "energy_above_hull_meV_per_atom": 31, "magnetic_order": "antiferromagnetic"}, "notes_on_the_results": {"notes": ["The remaining notes are on the crystal's structure and ground state.", "Without a U, the gap in r²SCAN of a compound with moments on an open d shell can be several times too narrow."]}, "run_times": {"this_property": ["Our DFT code, r²SCAN single point with Bader charges (32 atoms, 60 k-points, spin-polarised): 42 s on 16 vCPUs (AMD EPYC)."]}}